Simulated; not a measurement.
{"formula": "CsPrS2", "space_group": "R-3m", "property": "Seebeck coefficient against doping and temperature", "of": {"carriers": "holes"}, "method": {"name": "Boltzmann equation at a constant relaxation time, on r²SCAN's bands with spin–orbit coupling and without rVV10", "program": "VASP 6.6.1 and BoltzTraP2 26.3.1", "known_error": "In our only tests with gaps over 1 eV in r²SCAN, on three oxides and TiCoSb, whose gaps reach 2.2 eV, it fell short of all 14 measured coefficients, typically by a third. Our checks add no k-points between the lines that a note describes, so a value can occasionally be off by several times what they show, above all where many bands cross near an edge, as in a supercell."}, "notes": ["The bands are VASP's, with its own PAW files, since our DFT code can't give spin–orbit coupling with the PAW files that we made to hold 4f in the core. So their gap without the coupling can differ from the ground state's.", "Each mass is that of one parabolic band with as many holes and the same conductivity or Seebeck coefficient.", "The values without an axis are for grains of all orientations side by side.", "While one sign of carrier conducts, the coefficient depends on how the relaxation time changes with energy, and not on its length. The second set of values has scattering in proportion to the density of states, which in doped crystals missed measurements by more, nearly always falling short, and sometimes had the wrong sign.", "Doping only moves the Fermi level in the static crystal's bands, which is crude at 10²¹ per cm³. Phonon drag and polarons are left out, and whether the crystal can be so doped or so heated isn't calculated.", "The remaining notes are on the crystal's structure and ground state.", "Pr is calculated as trivalent, with its 4f electrons held in the core, so their moment and levels are left out. Its PAW file is pslibrary's, regenerated with an added f projector that was set by agreement with VASP.", "The gap in r²SCAN+rVV10 is usually too narrow, but the 4f levels that are left out, above all Pr's and Tb's, can really lie inside a wide gap, and make the real one narrower still."], "values": {"net_doping_per_cm3": [1e+18, 1e+19, 1e+20, 1e+21], "seebeck_coefficient_microvolt_per_K": {"300 K": [545, 352, 191, 99], "600 K": [715, 518, 328, 172], "900 K": [798, 600, 404, 223]}, "seebeck_coefficient_with_scattering_by_density_of_states_microvolt_per_K": {"300 K": [438, 245, 83, 4], "600 K": [577, 380, 192, 60], "900 K": [668, 470, 276, 116]}, "seebeck_coefficient_by_axis_microvolt_per_K": {"a": {"300 K": [543, 349, 187, 91], "600 K": [707, 510, 320, 166], "900 K": [793, 595, 400, 221]}, "c": {"300 K": [568, 375, 219, 143], "600 K": [761, 564, 372, 200], "900 K": [820, 622, 425, 233]}}, "conductivity_over_relaxation_time_1e18_per_ohm_m_s": {"300 K": [0.024, 0.23, 2.1, 15], "600 K": [0.016, 0.16, 1.5, 13], "900 K": [0.013, 0.13, 1.2, 11]}, "conductivity_over_relaxation_time_by_axis_1e18_per_ohm_m_s": {"a": {"300 K": [0.032, 0.31, 2.8, 18], "600 K": [0.02, 0.2, 1.9, 16], "900 K": [0.016, 0.16, 1.5, 14]}, "c": {"300 K": [0.0075, 0.074, 0.69, 7.3], "600 K": [0.007, 0.07, 0.7, 7.0], "900 K": [0.0066, 0.066, 0.66, 6.4]}}, "fermi_level_below_the_valence_band_top_eV": {"300 K": [-0.09, -0.03, 0.04, 0.15], "600 K": [-0.27, -0.15, -0.03, 0.11], "900 K": [-0.49, -0.31, -0.13, 0.07]}, "conductivity_mass_in_electron_masses": {"300 K": [1.2, 1.2, 1.4, 1.9], "600 K": [1.8, 1.8, 1.8, 2.2], "900 K": [2.2, 2.2, 2.3, 2.5]}, "seebeck_mass_in_electron_masses": {"300 K": [1.5, 1.5, 1.9, 3.6], "600 K": [2.8, 2.8, 3.0, 3.8], "900 K": [3.5, 3.5, 3.6, 3.9]}, "highest_power_factor_over_relaxation_time_1e10_W_per_m_K2_s": {"300 K": 14, "600 K": 38, "900 K": 57}, "doping_at_that_power_factor_per_cm3": {"300 K": 1e+21, "600 K": 1e+21, "900 K": 1e+21}, "seebeck_coefficient_at_that_power_factor_microvolt_per_K": {"300 K": 99, "600 K": 172, "900 K": 223}, "with_a_coefficient_of_at_least_100_microvolt_per_K": {"highest_power_factor_over_relaxation_time_1e10_W_per_m_K2_s": {"300 K": 14}, "doping_at_that_power_factor_per_cm3": {"300 K": 1e+21}, "seebeck_coefficient_at_that_power_factor_microvolt_per_K": {"300 K": 101}}, "gap_of_these_bands_eV": 2.42}, "structure": {"cell": {"a": 4.242, "c": 24.194}, "sites": [["Cs", "3a", 0, 0, 0], ["Pr", "3b", 0, 0, 0.5], ["S", "6c", 0, 0, 0.23]], "relaxed_in": "r²SCAN+rVV10", "starting_structure": "a calculated one from the Materials Project"}, "ground_state": {"method": "r²SCAN+rVV10", "program": "our DFT code", "energy_above_hull_meV_per_atom": 0, "magnetic_order_without_4f_moments": "none"}, "notes_on_the_results": {"notes": ["The bands have a gap of 2.42 eV, against a gap of 2.48 eV without spin–orbit coupling. The 4f electrons of Pr are held in the core. That leaves out their moments, which would scatter the carriers, and their levels, which may lie in the gap and trap them.", "Within 0.3 eV of their top, the valence bands have maxima at Γ (one valley), at Γ (one valley, 0.06 eV lower), at a point near k = (0.24, 0, 0.96) (6 valleys, 0.15 eV lower) and at Γ (one valley, 0.20 eV lower). Here k is in the reciprocal axes of the conventional cell. Valleys with a barrier of under 15 meV between them count as one. Where two bands cross, the interpolation can make the crossing look like a valley.", "The sums count the calculated bands' states within 1.2 eV of the band edges, with BoltzTraP2's limit on the Fermi function's argument (fd._FD_XMAX) set to 60. For the second set, our script finds the mean squared velocity at each energy in bins of 0.005 meV, on up to eight randomly shifted k-meshes.", "BoltzTraP2 interpolated the bands from 1,171 k-points that symmetry leaves distinct, and misses further points near the edges by about 1 meV. The crystal's lattice planes lie up to 8.1 Å apart, so each k-point near a band edge was put on a line of 16 across the zone, at right angles to those planes. As a check, the sums were repeated with lines of half as many, and with a Fourier series that is smoother from one line to the next, each time with other random shifts. That changes the given tables of Seebeck coefficients and conductivities by 1% or less, with a coefficient's size taken as at least 86 μV/K and at most 500.", "The highest power factor is sought among the dopings of 10¹⁷ to 10²¹ per cm³ that give the coefficient the carriers' own sign, and leave the Fermi level within 0.5 eV of the gap. At 300, 600 and 900 K it is still rising at one of those limits. At 300 K its coefficient is under 100 μV/K in size, so the carriers' own conduction of heat would leave a poor thermoelectric."]}, "run_times": {"this_property": ["VASP, r²SCAN single point, 2 runs (4 atoms): 15 s (49 k-points, light settings) and 37 s (196 k-points) on 4 vCPUs.", "VASP, r²SCAN single point with band energies (4 atoms, 81 k-points, bands at 59 k-points): 84 s on 4 vCPUs (AMD EPYC).", "VASP, r²SCAN+SOC single point with band energies, 7 runs (4 atoms, 81 k-points): from 9.6 min (bands at 48 k-points) to 69 min (bands at 238 k-points) on 4 vCPUs, summing to 3.5 h.", "BoltzTraP2, band interpolation and Boltzmann transport, 3 runs (4 atoms, 4 bands): from 8 s (591 irreducible k-points) to 18 s (1,171 irreducible k-points) on 4 vCPUs (AMD EPYC), summing to 39 s.", "BoltzTraP2, band interpolation and search for valleys (4 atoms, 4 bands, 226 irreducible k-points): 4 s on 4 vCPUs (AMD EPYC).", "Together these used 14 vCPU-hours."]}}